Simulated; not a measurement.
{"formula": "LaRhSbO6", "space_group": "P312", "property": "phonon spectrum", "method": {"name": "harmonic phonons by finite displacements in r²SCAN", "program": "The DFT code for the forces and phonopy 4.13 for the dynamical matrices, with our own scripts for the force constants, their interpolation and the sums", "known_error": "In our tests of r²SCAN on magnetic insulators, mostly with a U, the highest optical frequency at Γ, without any longitudinal shift, was typically 1% from the measured one and at worst 35% (17 crystals), and the entropy, which lacks the spins' part, up to 22% too low (4). Those tests had phonopy's usual interpolation, and not this one, which hasn't been tested against measurement. It's least sure for the softest sound waves, which it can make too stiff or too soft, and so for the displacements, above all in layers, chains or molecules."}, "notes": ["The force constants are from frozen waves at 6 distinct wavevectors, on a superlattice that is at least 10 Å across.", "Its magnetic state has less symmetry than its space group, as has any distortion that comes with it, which can split modes, and where it makes two kinds of one named point, the softer is listed.", "The sums over the modes are given whether or not the crystal survives to each temperature, and leave out anharmonicity, thermal expansion and the spins' part.", "An instability between the calculated wavevectors could be missed, as could a weak one to a uniform strain.", "The Debye temperature is that of a Debye spectrum with the same mean frequency, and can lie far from the usual one, which rests on the sound waves.", "The values leave out spin–orbit coupling.", "The remaining notes are on the crystal's structure and ground state.", "The magnetic orders were compared without spin–orbit coupling, which is strong on Rh, and can change which is lowest.", "r²SCAN can choose the wrong magnetic order, or give one to a crystal that really has none."], "caution": "Some of these results are doubtful; see the notes after them.", "structure": {"cell": {"a": 5.247, "c": 5.215}, "sites": [["La", "1a", 0, 0, 0], ["Rh", "1d", "1/3", "2/3", 0.5], ["Sb", "1f", "2/3", "1/3", 0.5], ["O", "6l", -0.0002, 0.3676, 0.2896]], "relaxed_in": "r²SCAN", "starting_structure": "a calculated one, made by putting other elements into a structure from the Materials Project or the Crystallography Open Database and relaxing it with the learned potential PET-OMat"}, "values": {"has_imaginary_modes": false, "highest_frequency_cm-1": 698, "optical_frequencies_at_gamma_cm-1": [118, 123, 128, 177, 222, 222, 245, 266, 292, 302, 322, 326, 461, 470, 500, 513, 516, 536, 543, 583, 604, 623, 636, 676], "frequencies_at_zone_boundary_cm-1": {"L": [37, 82, 103, 112, 127, 141, 195, 202, 220, 237, 267, 268, 284, 316, 342, 484, 485, 492, 533, 542, 545, 567, 580, 596, 625, 650, 662], "M": [66, 75, 98, 110, 129, 135, 191, 212, 220, 254, 265, 273, 282, 321, 342, 466, 485, 499, 530, 549, 557, 571, 583, 597, 623, 642, 666], "A": [77, 79, 95, 98, 119, 162, 177, 198, 200, 270, 272, 290, 300, 326, 328, 471, 474, 505, 521, 524, 542, 545, 587, 613, 626, 641, 698]}, "dispersion_cm-1": {"(ζ, 0, 0)": {"ζ = 0": [0, 0, 0, 118, 123, 128, 177, 222, 222, 245, 266, 292, 302, 322, 326, 461, 470, 500, 513, 516, 536, 543, 583, 604, 623, 636, 676], "ζ = 1/4*": [43, 64, 100, 101, 129, 137, 163, 217, 220, 254, 273, 281, 292, 317, 329, 472, 485, 497, 508, 533, 541, 550, 579, 604, 622, 642, 676], "ζ = 1/2": [68, 69, 104, 115, 119, 135, 196, 214, 217, 244, 261, 281, 282, 311, 337, 479, 492, 492, 507, 543, 550, 560, 575, 604, 621, 652, 678]}, "(ζ, ζ, 0)": {"ζ = 0": [0, 0, 0, 118, 123, 128, 177, 222, 222, 245, 266, 292, 302, 322, 326, 461, 470, 500, 513, 516, 536, 543, 583, 604, 623, 636, 676], "ζ = 1/3*": [78, 86, 108, 112, 124, 130, 194, 202, 218, 248, 267, 295, 296, 303, 336, 470, 487, 499, 533, 533, 562, 565, 580, 601, 624, 645, 667], "ζ = 1/2": [66, 75, 98, 110, 129, 135, 191, 212, 220, 254, 265, 273, 282, 321, 342, 466, 485, 499, 530, 549, 557, 571, 583, 597, 623, 642, 666]}, "(0, 0, ζ)": {"ζ = 0": [0, 0, 0, 118, 123, 128, 177, 222, 222, 245, 266, 292, 302, 322, 326, 461, 470, 500, 513, 516, 536, 543, 583, 604, 623, 636, 676], "ζ = 1/4*": [46, 47, 81, 111, 117, 148, 178, 208, 211, 256, 271, 296, 301, 322, 328, 467, 472, 505, 514, 522, 539, 543, 587, 616, 620, 633, 687], "ζ = 1/2": [77, 79, 95, 98, 119, 162, 177, 198, 200, 270, 272, 290, 300, 326, 328, 471, 474, 505, 521, 524, 542, 545, 587, 613, 626, 641, 698]}}, "density_of_states": {"bin_width_cm-1": 40, "percent_of_modes": [0, 5, 10, 7, 5, 7, 9, 8, 5, 0, 0, 4, 10, 11, 7, 8, 5, 1]}, "mean_frequency_cm-1": 359, "mean_frequency_by_element_cm-1": {"La": 114, "Rh": 267, "Sb": 228, "O": 438}, "debye_temperature_of_the_mean_frequency_K": 689, "widest_gap_cm-1": 114, "branch_groups": [{"branches": 15, "range_cm-1": [0, 347], "kinetic_energy_percent": {"O": 46, "La": 20, "Sb": 18, "Rh": 16}}, {"branches": 12, "range_cm-1": [461, 698], "kinetic_energy_percent": {"O": 92}}], "zero_point_energy_meV_per_atom": 66.8, "vibrational_free_energy_meV_per_atom": {"50 K": 67, "100 K": 65, "200 K": 55, "298 K": 38, "600 K": -49, "1000 K": -220}, "vibrational_entropy_J_per_K_mol_atoms": {"50 K": 1.6, "100 K": 5.3, "200 K": 13.1, "298 K": 19.8, "600 K": 34.8, "1000 K": 46.9}, "isochoric_heat_capacity_J_per_K_mol_atoms": {"50 K": 3.3, "100 K": 7.9, "200 K": 14.9, "298 K": 18.9, "600 K": 23.1, "1000 K": 24.2}, "isochoric_specific_heat_at_298_K_J_per_g_K": 0.371, "mean_on_site_force_constant_N_per_m": {"La": 128, "Rh": 584, "Sb": 531, "O": 208}, "rms_displacement_along_one_axis_at_298_K_Å": {"La": 0.08, "Rh": 0.062, "Sb": 0.064, "O": 0.088}, "rms_displacement_along_one_axis_at_0_K_Å": {"La": 0.035, "Rh": 0.031, "Sb": 0.03, "O": 0.057}, "rms_displacement_by_axis_at_298_K_Å": {"La": {"c": 0.067, "perpendicular to c": 0.085}, "Rh": {"c": 0.07, "perpendicular to c": 0.057}, "Sb": {"c": 0.071, "perpendicular to c": 0.059}, "O": {"c": 0.091, "perpendicular to c": 0.086}}}, "ground_state": {"method": "r²SCAN", "program": "dft", "energy_above_hull_meV_per_atom": 41, "magnetic_order": "ferromagnetic", "kind_of_order_is_decided_in_this_method": false}, "notes_on_the_results": {"notes": ["For the interpolation, each force constant is shared among its pair's periodic images, with weights that fall as the seventh power of their distance, and the shares are then adjusted to meet Born and Huang's conditions of rotational invariance and zero stress. That leaves the modes at the superlattice's own wavevectors as they were calculated.", "With so small a gap the electrons are smeared by 0.15 eV, as a metal's are, which can put some of them across it.", "The band gap in r²SCAN is too small for Born charges, so the LO–TO splitting is left out near Γ, and the top of each band of modes may be too low. So may the highest frequency, and any gap between the bands may be too wide or not be real.", "The zone's boundary is listed only where a wave doubles the cell. The softest mode there has 54% of its kinetic energy on La, 19% on Sb, 16% on O and 11% on Rh, and moves the atoms mostly perpendicular to c. La moves furthest.", "The forces are those of its calculated ferromagnetic order at 0 K.", "The dispersion's lines are in the reciprocal axes of the conventional cell, and run from Γ up to the wave that doubles the primitive cell. A point with * is interpolated, which is least sure for the lowest branches, and can make a real mode imaginary, or an imaginary one real. The moments make some equivalent directions unlike. Each line is only one of those, and its indices don't say which. Without the LO–TO splitting, its longitudinal modes may be too low at ζ = 0, and any interpolated point is less sure.", "The remaining notes are on the crystal's structure and ground state.", "The magnetic order is undecided, since the lowest states are too close to rank with confidence.", "A distortion to a lower symmetry strains the crystal by up to 1.2% and shifts atoms by up to 0.05 Å, which is averaged out in the structure that is given.", "Without a U, the gap in r²SCAN of a compound with moments on an open d shell can be several times too narrow."]}, "run_times": {"this_property": ["r²SCAN single point, 128 runs (spin-polarised): from 24 s (9 atoms, 576 k-points) to 98 s (18 atoms, 288 k-points) on 16 vCPUs (AMD EPYC), summing to 1.9 h.", "phonopy, phonon spectrum and thermal properties from given force constants (9 atoms): 2 s on 4 vCPUs (AMD EPYC).", "phonopy, phonon spectrum and thermal properties from given force constants (9 atoms): 1 s on 1 vCPU (Intel Xeon).", "phonopy, phonon density of states from given force constants (9 atoms): 1 s on 1 vCPU (Intel Xeon).", "phonopy, phonon dispersion from given force constants (9 atoms): 1 s on 1 vCPU (Intel Xeon).", "Together these used 30 vCPU-hours."]}}